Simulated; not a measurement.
{"formula": "Ag2BeSiTe4", "space_group": "I-4", "property": "quasiparticle band gap", "method": {"name": "G₀W₀ from r²SCAN, without phonons or spin–orbit coupling, but for the values that name the coupling", "program": "dft", "known_error": "In our tests on 16 compounds of silver, whose filled d levels lie near the valence top, G₀W₀ from r²SCAN was 0.2 eV narrower than the measured gap on average."}, "notes": ["Those differ slightly, which adds to the error of any difference between the runs, and can by itself fail a check.", "G₀W₀ from r²SCAN falls short by 0.4 eV in AgI, 0.5 in ZnO and, at worst, 1.35 in CdF₂.", "For the gap with spin–orbit coupling, each band edge is moved as the coupling moves it in r²SCAN.", "The DFT code gives the quasiparticle levels, and our own scripts extrapolate them in plane waves and k-points and interpolate them onto a denser mesh of k-points.", "Coordinates of k are in the reciprocal axes of the conventional cell."], "values": {"band_gap_eV": 1.9, "gap_type": "indirect", "valence_top_at": "Γ", "conduction_bottom_at": "zone-boundary point k = (0.5, 0.5, 0)", "least_direct_gap_eV": 2.03, "least_direct_gap_at": "Γ", "numerical_error_eV": 0.06, "quasiparticle_weight_at_valence_top": 0.78, "quasiparticle_weight_at_conduction_bottom": 0.78, "gap_between_the_same_states_in_r²SCAN_eV": 1.27, "gap_between_the_same_states_with_bare_exchange_eV": 6.6, "band_gap_with_spin_orbit_eV": 1.75, "least_direct_gap_with_spin_orbit_eV": 1.87}, "structure": {"cell": {"a": 6.231, "c": 11.378}, "sites": [["Ag", "2a", 0, 0, 0], ["Ag", "2c", 0, 0.5, 0.25], ["Be", "2b", 0, 0, 0.5], ["Si", "2d", 0, 0.5, 0.75], ["Te", "8g", 0.2119, 0.2455, 0.6205]], "relaxed_in": "r²SCAN+rVV10", "starting_structure": "a calculated one from the Alexandria database"}, "ground_state": {"method": "r²SCAN+rVV10", "program": "dft", "energy_above_hull_meV_per_atom": 4, "band_gap_eV": 1.25, "band_gap_with_spin_orbit_eV": 1.09, "magnetic_order": "none"}, "notes_on_the_results": {"notes": ["G₀W₀ starts from r²SCAN without rVV10, whose gap on this structure is 1.27 eV.", "On 64 k-points, with the screening and the empty bands cut off at 100 eV, G₀W₀'s gap is an unconverged 1.77 eV. Extrapolating the mesh, from 32 and 64 points, changes that by +0.03 eV. Extrapolating the basis, by runs with harder PAW files and cutoffs of up to 260 eV on a coarser mesh, and by a remainder that is fitted to higher cutoffs in small cells, changes it by +0.10 eV. The numerical error is about ±0.06 eV, mostly from the basis."]}, "run_times": {"this_property": ["G₀W₀@r²SCAN quasiparticle energies with their ground state, 2 runs (8 atoms, 556 bands, 100 eV screening cutoff): 13 s (4 k-points) and 67 s (32 k-points) on 4 vCPUs (AMD EPYC).", "G₀W₀@r²SCAN quasiparticle energies with their ground state (8 atoms, 4×4×4 k-mesh, 556 bands, 100 eV screening cutoff): 35 s on 16 vCPUs (AMD EPYC).", "G₀W₀@r²SCAN quasiparticle energies with their ground state, 2 runs (8 atoms, 4 k-points): 1.9 min (595 bands, 105 eV screening cutoff) and 8.7 min (1,118 bands, 165 eV screening cutoff) on 4 vCPUs (AMD EPYC).", "G₀W₀@r²SCAN quasiparticle energies with their ground state (8 atoms, 4 k-points, 2,157 bands, 260 eV screening cutoff): 5.6 min on 16 vCPUs (AMD EPYC).", "r²SCAN+rVV10 single point with band energies, 2 runs (8 atoms, 4×4×4 k-mesh): 9 s (bands at 2 k-points) and 12 s (bands at 9 k-points) on 4 vCPUs (AMD EPYC).", "r²SCAN single point, 2 runs (8 atoms): 8 s (4×4×4 k-mesh) and 15 s (200 k-points) on 4 vCPUs (AMD EPYC).", "r²SCAN single point with band energies, 3 runs (8 atoms, 4×4×4 k-mesh): from 10 s (bands at 2 k-points) to 23 s (bands at 63 k-points) on 4 vCPUs (AMD EPYC), summing to 48 s.", "r²SCAN+SOC single point with band energies (8 atoms, 4×4×4 k-mesh, with a search for the band edges over many further k-points): 22 s on 16 vCPUs (AMD EPYC).", "Together these used 2.6 vCPU-hours."]}}